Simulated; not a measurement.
{"material": "amorphous SrTiO₃", "defect": "interstitial N", "method": "These results are calculated by density functional theory, in the hybrid HSE06 unless a key names another functional. The film is modelled by 6 periodic cells, with no surface, which were chosen from 8 for a low energy and a wide gap. First the learned potential PET-MAD-S 1.6 quenched them from the melt at about 60 K/ps, with springs to keep hot anions from pairing. r²SCAN then aged each by keeping whichever of over 100 local disturbances lowered it, and r²SCAN+rVV10 relaxed it to zero stress. Plain r²SCAN then relaxed its atoms once more. Each site is a random hollow of a cell. The film only relaxes about the defect, and isn't melted or annealed with it, so an impurity that was there during growth may be bonded otherwise. The search can move the defect by a bond or more, and to another place at each charge. Our plane-wave PAW DFT code relaxed each charge at fixed volume and spin, first in r²SCAN (500 eV) from distorted starts and from the neighbouring charges' structures, and then in HSE06 (450 eV) from the best of those, at Γ. Spin–orbit coupling and zero-point motion are left out. Charged cells have Kumagai and Oba's correction, and vertical levels that of Gake et al., both in our own code, with the film's dielectric constants from perturbation theory in r²SCAN, at Γ in one to three of its cells.", "known_error": "In our tests, mostly on vacancies, H and main-group guests in oxides and nitrides, a site's thermodynamic level in HSE06 moved by 0.05 eV in VASP at the same structures (root mean square), by 0.2 in a cell four times as large, and by 0.2 with 60% more starts, which moved a mean of six sites by 0.1. Most hardly moved, and a few by 1 eV or more. Those starts moved HSE06's vertical levels by 0.4 eV, and formation energies in both HSE06 and r²SCAN by 0.2, apart from two sites in Si₃N₄. Where we compared them, HSE06's gaps of such cells lay from about 1.5 eV under measured ones (SiO₂ and AlN) to about 1 over (Nb₂O₅), so whether a level near an edge is in a real film's gap isn't settled.", "check_against_measurements": "In HSE06, eleven vertical levels in amorphous oxides were 0.9 eV from measured absorption, photoemission and detrapping energies (root mean square), which misses our bar of 0.6, though an absorption also has the attraction that these leave out. The error in a change was 1.2 eV, against 2.1 for predicting none. HSE06's thermodynamic levels in two silicate glasses failed against redox potentials in melts: under 80% of pairs were in order, and changes were worse than predicting none. A melt compensates each charge and these cells don't, and the errors follow the defect's charge, by about 1 eV for each unit.", "definitions": "A level is the Fermi level at which two relaxed charges are equal in energy, whatever barrier lies between them. A vertical level keeps the atoms of its first charge, and has no attraction between electron and hole. Each method's edges are its own highest filled and lowest empty levels of the same cell with nothing added. They can be tail states, and they and the film's own traps can lie on the miscoordinated atoms that a fast quench leaves. U is the level at which a charge gains an electron less that at which it loses one. It is given only at sites where every carrier is on or beside the defect, so its mean needn't be the difference of the mean levels. A carrier counts as spread if under about half of it lies in a sphere of 15 atoms' volume. So small a cell can't hold a shallow, hydrogen-like state. A state with no unpaired electron is spin-restricted. Each method has its own state of each charge, which is the lowest that it found, except that one with a spread carrier has to be 0.7 eV lower to count, and one with a carrier trapped elsewhere 0.5 eV. Charges that weren't tried can be lower, as the film itself can trap further carriers. A bond is any contact within 0.45 Å of the covalent radii's sum that no third atom bridges at over 80°. Formation energies have the Fermi level at the method's own valence edge, and exchange atoms with N₂ molecules. They leave out what the glass itself gained, where undoing the defect shows a gain. An atom's spin or share is that in its Voronoi cell.", "charges_tried": ["+1", "0", "−1", "−2", "−3"], "site": "2 of 6", "place_angstrom": [11.1, 7.42, 10.33], "the_host_cells_atoms_by_number_of_bonds_in_r2scan": {"O": {"3": 7, "4": 38, "5": 17, "6": 1}, "Sr": {"6": 3, "7": 11, "8": 7}, "Ti": {"5": 13, "6": 8}}, "structure_before_relaxing_made_from_the_r2scan_host": {"lattice_angstrom": [[11.534, 0.091, -0.098], [0.096, 11.229, 0.126], [-0.103, 0.135, 11.488]], "positions_angstrom": {"O1": [8.38, 7.95, 10.13], "O2": [4.61, 2.37, 6.83], "O3": [7.2, 2.28, 3.67], "O4": [6.76, 10.89, 2.74], "O5": [7.69, 5.24, 9.97], "O6": [11.36, -0.36, 6.58], "O7": [10.7, 9.31, 10.95], "O8": [5.67, 4.85, 3.62], "O9": [4.94, 5.02, 6.46], "O10": [11.54, 4.86, 2.62], "O11": [4.14, 9.87, 1.78], "O12": [8.51, 5.2, 7.33], "O13": [3.15, 4.48, 2.19], "O14": [4.56, 5.57, 9.33], "O15": [10.23, 6.51, 8.68], "O16": [1.41, 1.75, 7.36], "O17": [5.02, 7.64, 6.05], "O18": [3.76, 7.0, 0.78], "O19": [5.46, 4.65, 0.82], "O20": [0.33, 8.1, 3.6], "O21": [6.53, 7.17, 8.21], "O22": [9.81, 6.85, 0.97], "O23": [11.4, 7.83, 6.53], "O24": [1.62, 9.09, 1.48], "O25": [8.96, 10.91, 8.82], "O26": [3.19, 9.41, 5.49], "O27": [11.47, 4.99, 6.57], "O28": [7.62, 8.98, 4.73], "O29": [4.01, 6.8, 3.72], "O30": [1.6, 4.91, 4.54], "O31": [1.08, 2.58, 1.64], "O32": [8.16, 2.4, 9.45], "O33": [10.43, 3.26, 4.6], "O34": [7.47, 1.26, 6.22], "O35": [4.3, 1.91, 1.58], "O36": [8.81, 4.68, 2.22], "O37": [8.95, 0.12, 3.73], "O38": [-1.6, 1.86, 7.68], "O39": [2.69, 11.01, 11.24], "O40": [9.75, 9.31, 2.16], "O41": [7.08, 6.46, 5.16], "O42": [8.62, 1.1, 1.15], "O43": [3.93, 11.09, 7.53], "O44": [9.85, 6.05, 4.87], "O45": [2.6, 3.55, 10.88], "O46": [1.91, 8.58, 10.61], "O47": [6.22, 7.1, 2.01], "O48": [0.29, 2.51, 9.98], "O49": [0.62, 5.16, 0.01], "O50": [7.99, 9.84, 0.37], "O51": [10.23, 3.5, 0.21], "O52": [2.38, 2.31, 4.07], "O53": [5.19, 2.52, 10.67], "O54": [3.86, 8.23, 8.31], "O55": [6.14, 9.72, 6.91], "O56": [5.38, 0.42, 4.87], "O57": [0.51, 10.89, 3.69], "O58": [8.76, 8.02, 7.04], "O59": [0.46, 11.06, 9.52], "O60": [2.68, 6.05, 7.46], "O61": [5.0, 9.24, 10.86], "O62": [0.21, 11.08, 0.99], "O63": [6.3, 0.81, 8.45], "Sr64": [5.18, 9.21, 3.76], "Sr65": [6.05, 3.64, 8.62], "Sr66": [1.92, 0.25, 5.49], "Sr67": [8.41, 7.09, 3.1], "Sr68": [1.54, 6.69, 1.9], "Sr69": [2.83, 1.34, 9.32], "Sr70": [2.33, 0.44, 1.95], "Sr71": [2.2, 6.3, 9.93], "Sr72": [10.47, 1.81, 2.69], "Sr73": [7.65, 3.33, 0.41], "Sr74": [10.14, 9.52, 5.13], "Sr75": [10.64, 9.05, 8.55], "Sr76": [5.95, 6.85, 10.92], "Sr77": [9.91, 0.92, 10.69], "Sr78": [8.11, 4.1, 5.07], "Sr79": [2.45, 3.83, 6.55], "Sr80": [1.92, 7.34, 5.42], "Sr81": [4.8, 2.63, 3.85], "Sr82": [10.02, 4.0, 8.96], "Sr83": [5.58, 0.08, 0.41], "Sr84": [6.84, 9.65, 9.26], "Ti85": [10.31, 6.44, 6.81], "Ti86": [1.03, 10.15, 11.15], "Ti87": [4.27, 9.33, 6.96], "Ti88": [4.43, 6.47, 7.77], "Ti89": [-0.35, 4.73, 4.76], "Ti90": [0.15, 9.56, 2.52], "Ti91": [4.87, 5.97, 2.19], "Ti92": [7.12, 8.12, 6.22], "Ti93": [3.61, 8.89, 0.33], "Ti94": [4.18, 3.4, 11.87], "Ti95": [9.34, 8.48, 0.13], "Ti96": [5.41, 0.78, 6.79], "Ti97": [8.18, 6.44, 8.71], "Ti98": [11.46, 0.96, 7.76], "Ti99": [0.76, 3.48, 11.42], "Ti100": [7.25, 0.69, 4.36], "Ti101": [10.25, 5.04, 1.25], "Ti102": [8.2, 1.19, 8.06], "Ti103": [8.43, 10.74, 2.06], "Ti104": [5.31, 6.03, 5.0], "Ti105": [1.8, 3.7, 3.04], "N106": [11.1, 7.42, 10.33]}}, "gap_in_hse06_ev": 5.0, "gap_in_r2scan_ev": 3.65, "levels": [{"charges": "+1/0", "above_valence_edge_in_hse06_ev": 2.52, "below_conduction_edge_in_hse06_ev": 2.49, "above_valence_edge_in_r2scan_ev": 1.68}, {"charges": "0/−1", "above_valence_edge_in_hse06_ev": 2.81, "below_conduction_edge_in_hse06_ev": 2.19, "above_valence_edge_in_r2scan_ev": 2.03}, {"charges": "−1/−2", "above_valence_edge_in_hse06_ev": 4.02, "below_conduction_edge_in_hse06_ev": 0.98, "above_valence_edge_in_r2scan_ev": 3.05}, {"charges": "−2/−3", "above_valence_edge_in_hse06_ev": 2.41, "below_conduction_edge_in_hse06_ev": 2.59, "above_valence_edge_in_r2scan_ev": 1.65}, {"charges": "−1/−3", "above_valence_edge_in_hse06_ev": 3.22, "below_conduction_edge_in_hse06_ev": 1.79, "above_valence_edge_in_r2scan_ev": 2.35}], "vertical_levels": [{"from_charge": "+1", "to_charge": "0", "above_valence_edge_in_hse06_ev": 4.12, "below_conduction_edge_in_hse06_ev": 0.88}, {"from_charge": "0", "to_charge": "+1", "above_valence_edge_in_hse06_ev": 0.96, "below_conduction_edge_in_hse06_ev": 4.05}, {"from_charge": "0", "to_charge": "−1", "above_valence_edge_in_hse06_ev": 4.87, "below_conduction_edge_in_hse06_ev": 0.14}, {"from_charge": "−1", "to_charge": "0", "above_valence_edge_in_hse06_ev": 1.09, "below_conduction_edge_in_hse06_ev": 3.91}, {"from_charge": "−2", "to_charge": "−1", "above_valence_edge_in_hse06_ev": 0.7, "below_conduction_edge_in_hse06_ev": 4.3}, {"from_charge": "−2", "to_charge": "−3", "above_valence_edge_in_hse06_ev": 3.83, "below_conduction_edge_in_hse06_ev": 1.17}, {"from_charge": "−3", "to_charge": "−2", "above_valence_edge_in_hse06_ev": 1.11, "below_conduction_edge_in_hse06_ev": 3.89}], "u_by_charge_in_hse06_ev": {"0": 0.3, "−1": 1.21, "−2": -1.61}, "gained_by_the_glass_itself_in_hse06_ev": 0.03, "states_in_hse06": [{"charge": "+1", "unpaired_electrons": 2, "carriers": "on or beside the defect", "lowest_of_the_charges_tried_at_fermi_levels": "below 2.52 eV", "formation_energy_in_hse06_ev": 0.55, "formation_energy_in_r2scan_ev": 1.24, "correction_included_in_hse06_ev": 0.19, "bonds_of_the_added_N": "O at 1.23, Ti at 2.33, Sr at 2.75 Å", "new_bonds_between_anions": ["O46–N106 at 1.23 Å"], "atoms_with_most_spin": [{"atom": "N106", "spin": 1.23}, {"atom": "O46", "spin": 0.59, "from_the_added_atom_angstrom": 1.2, "bonds": "N at 1.23, Ti at 2.45, Sr at 2.56, Sr at 2.92 Å"}], "other_minima": [{"uncorrected_energy_over_this_in_hse06_ev": 0.26, "unpaired_electrons": 0}, {"uncorrected_energy_over_this_in_hse06_ev": 0.4, "unpaired_electrons": 2}], "unpaired_electrons_tried_in_either_method": [0, 2], "starts": {"HSE06": 3, "r²SCAN": 21}, "largest_force_ev_per_angstrom": 0.03, "relaxed_positions_of_atoms_that_moved_over_0.15_angstrom": {"O11": [4.09, 10.04, 1.88], "O18": [3.84, 7.21, 1.08], "O20": [0.5, 8.0, 3.43], "O24": [1.52, 8.98, 1.12], "O39": [2.64, 10.8, 11.12], "O45": [2.54, 3.11, 10.99], "O46": [2.23, 7.83, 10.41], "O48": [0.14, 2.6, 9.91], "O49": [0.66, 5.05, -0.23], "O50": [8.0, 9.69, 0.5], "O57": [0.63, 10.77, 3.58], "O59": [0.36, 11.17, 9.5], "O60": [2.71, 6.04, 7.24], "O61": [5.01, 9.33, 11.02], "O62": [0.24, 11.25, 0.88], "Sr68": [1.54, 6.58, 1.49], "Sr69": [2.9, 1.2, 9.26], "Sr70": [2.32, 0.61, 1.88], "Sr71": [1.12, 6.02, 8.99], "Sr76": [5.71, 6.83, 10.9], "Sr77": [9.8, 1.04, 10.65], "Sr79": [2.63, 3.74, 6.45], "Sr80": [1.95, 7.31, 5.27], "Sr82": [9.85, 3.99, 8.91], "Sr83": [5.7, 0.15, 0.5], "Ti86": [0.84, 10.32, 11.13], "Ti90": [0.23, 9.43, 2.46], "Ti93": [3.65, 9.01, 0.52], "N106": [12.98, 8.62, 9.67]}}, {"charge": "0", "unpaired_electrons": 1, "carriers": "on or beside the defect", "lowest_of_the_charges_tried_at_fermi_levels": "above 2.52 eV and below 2.81 eV", "formation_energy_in_hse06_ev": 3.06, "formation_energy_in_r2scan_ev": 2.92, "bonds_of_the_added_N": "O at 1.33, Ti at 2.05, Sr at 2.46, Sr at 2.65 Å", "new_bonds_between_anions": ["O46–N106 at 1.33 Å"], "atoms_with_most_spin": [{"atom": "N106", "spin": 0.67}, {"atom": "O46", "spin": 0.25, "from_the_added_atom_angstrom": 1.3, "bonds": "N at 1.33, Ti at 2.17, Sr at 2.43, Sr at 2.74 Å"}], "other_minima": [{"uncorrected_energy_over_this_in_hse06_ev": 0.18, "unpaired_electrons": 1}, {"uncorrected_energy_over_this_in_hse06_ev": 0.38, "unpaired_electrons": 1}], "unpaired_electrons_tried_in_either_method": [1, 3], "starts": {"HSE06": 3, "r²SCAN": 31}, "largest_force_ev_per_angstrom": 0.019, "relaxed_positions_of_atoms_that_moved_over_0.15_angstrom": {"O7": [10.52, 9.52, 10.97], "O11": [4.08, 9.99, 1.85], "O18": [3.88, 7.16, 1.1], "O20": [0.44, 8.06, 3.44], "O24": [1.54, 9.05, 1.21], "O29": [4.1, 6.76, 3.84], "O39": [2.66, 10.85, 11.11], "O45": [2.57, 3.17, 10.96], "O46": [2.26, 7.91, 10.62], "O49": [0.65, 5.06, -0.23], "O50": [7.92, 9.73, 0.51], "O59": [0.38, 11.18, 9.49], "O60": [2.72, 6.05, 7.22], "Sr68": [1.52, 6.63, 1.47], "Sr71": [1.27, 6.27, 9.12], "Sr76": [5.75, 6.81, 10.9], "Sr80": [1.94, 7.32, 5.24], "Ti86": [0.9, 10.3, 11.1], "N106": [12.75, 8.63, 9.99]}}, {"charge": "−1", "unpaired_electrons": 0, "carriers": "on or beside the defect", "lowest_of_the_charges_tried_at_fermi_levels": "above 2.81 eV and below 3.22 eV", "formation_energy_in_hse06_ev": 5.88, "formation_energy_in_r2scan_ev": 4.96, "correction_included_in_hse06_ev": 0.04, "bonds_of_the_added_N": "O at 1.43, Ti at 1.94, Ti at 1.98, Sr at 2.67 Å", "new_bonds_between_anions": ["O49–N106 at 1.42 Å"], "other_minima": [{"uncorrected_energy_over_this_in_hse06_ev": 0.41, "unpaired_electrons": 0}], "unpaired_electrons_tried_in_either_method": [0, 2], "starts": {"HSE06": 2, "r²SCAN": 34}, "largest_force_ev_per_angstrom": 0.016, "relaxed_positions_of_atoms_that_moved_over_0.15_angstrom": {"O1": [8.23, 8.08, 10.12], "O2": [4.46, 2.26, 6.84], "O3": [7.22, 2.35, 3.81], "O5": [7.62, 5.36, 9.77], "O7": [10.71, 9.1, 11.02], "O8": [5.81, 4.79, 3.49], "O9": [5.39, 4.93, 6.38], "O10": [11.72, 5.03, 2.23], "O12": [8.77, 5.34, 7.32], "O14": [4.51, 5.5, 9.15], "O15": [10.15, 6.75, 8.8], "O16": [1.38, 1.61, 7.47], "O17": [5.15, 7.59, 5.92], "O18": [3.87, 7.15, 0.88], "O20": [0.33, 8.0, 3.47], "O22": [9.41, 6.81, 0.9], "O23": [11.7, 7.76, 6.82], "O27": [11.68, 5.02, 7.45], "O29": [4.15, 6.71, 3.72], "O30": [1.29, 4.92, 4.44], "O33": [10.6, 3.4, 4.65], "O35": [4.52, 1.95, 1.78], "O36": [9.28, 4.87, 2.8], "O37": [8.95, 0.09, 3.95], "O41": [7.27, 6.44, 5.13], "O42": [8.76, 1.13, 1.47], "O43": [3.91, 10.94, 7.46], "O44": [10.15, 6.24, 5.07], "O45": [2.67, 2.94, 11.02], "O48": [0.06, 2.41, 10.17], "O49": [1.4, 5.12, -0.62], "O50": [8.08, 9.97, 0.47], "O51": [9.47, 3.65, 0.36], "O53": [5.22, 2.38, 10.77], "O54": [3.75, 8.06, 8.1], "O58": [8.72, 8.28, 7.04], "O59": [0.3, 10.98, 9.58], "O60": [2.93, 5.86, 6.94], "Sr65": [6.02, 3.56, 8.83], "Sr68": [1.5, 6.74, 1.22], "Sr69": [3.01, 1.19, 9.25], "Sr71": [1.68, 6.74, 8.89], "Sr72": [10.63, 1.65, 3.0], "Sr73": [7.46, 3.47, 1.66], "Sr74": [10.2, 9.34, 5.19], "Sr75": [10.46, 9.13, 8.57], "Sr76": [5.83, 6.81, 10.79], "Sr77": [9.73, 1.01, 10.85], "Sr78": [8.26, 4.04, 5.4], "Sr79": [1.9, 3.74, 6.45], "Sr80": [1.98, 7.24, 5.11], "Sr81": [4.71, 2.72, 4.14], "Sr82": [9.91, 4.09, 9.21], "Sr83": [5.74, 0.09, 0.47], "Ti85": [10.57, 6.3, 7.01], "Ti87": [4.27, 9.2, 6.82], "Ti88": [4.55, 6.32, 7.6], "Ti89": [-0.66, 4.9, 4.07], "Ti94": [4.24, 3.27, 11.95], "Ti99": [0.87, 3.39, 11.35], "Ti101": [10.22, 5.09, 1.0], "Ti103": [8.51, 10.74, 2.24], "Ti104": [5.55, 5.96, 4.91], "N106": [11.45, 5.21, 11.08]}}, {"charge": "−2", "unpaired_electrons": 1, "carriers": "on or beside the defect", "formation_energy_in_hse06_ev": 9.9, "formation_energy_in_r2scan_ev": 8.01, "correction_included_in_hse06_ev": 0.26, "bonds_of_the_added_N": "Ti at 1.98, Ti at 2.06, Sr at 2.60, Sr at 2.74, Sr at 3.01 Å", "atoms_with_most_spin": [{"atom": "N106", "spin": 0.83}], "other_minima": [{"uncorrected_energy_over_this_in_hse06_ev": 0.1, "unpaired_electrons": 1}, {"uncorrected_energy_over_this_in_hse06_ev": 0.39, "unpaired_electrons": 1, "carriers": "some trapped elsewhere in the film"}], "unpaired_electrons_tried_in_either_method": [1], "starts": {"HSE06": 3, "r²SCAN": 32}, "largest_force_ev_per_angstrom": 0.033, "relaxed_positions_of_atoms_that_moved_over_0.15_angstrom": {"O1": [8.2, 8.03, 10.13], "O3": [7.29, 2.34, 3.79], "O5": [7.59, 5.35, 9.74], "O7": [10.67, 9.07, 10.97], "O8": [5.91, 4.82, 3.49], "O9": [5.36, 4.98, 6.37], "O10": [11.74, 5.2, 2.3], "O11": [4.2, 10.05, 1.68], "O12": [8.78, 5.3, 7.33], "O13": [3.16, 4.46, 2.35], "O14": [4.53, 5.59, 9.12], "O15": [10.14, 6.71, 8.82], "O16": [1.42, 1.6, 7.47], "O17": [5.14, 7.64, 5.9], "O18": [3.97, 7.21, 0.91], "O19": [5.38, 4.78, 0.71], "O20": [0.17, 8.14, 3.73], "O21": [6.52, 7.24, 8.06], "O22": [9.39, 6.8, 0.92], "O23": [11.67, 7.71, 6.81], "O26": [3.22, 9.38, 5.33], "O27": [11.76, 4.96, 7.54], "O29": [4.19, 6.72, 3.71], "O30": [1.28, 4.9, 4.54], "O31": [0.83, 2.71, 1.75], "O33": [10.63, 3.36, 4.66], "O35": [4.91, 2.21, 1.59], "O36": [9.3, 4.84, 2.86], "O37": [8.95, 0.06, 3.87], "O39": [2.59, 10.74, 11.14], "O41": [7.28, 6.49, 5.15], "O42": [8.76, 1.13, 1.37], "O44": [10.13, 6.16, 5.13], "O45": [2.59, 2.2, 11.52], "O46": [1.84, 8.33, 10.67], "O47": [6.38, 7.12, 2.02], "O48": [0.19, 2.51, 10.18], "O49": [2.62, 4.48, -0.43], "O51": [9.42, 3.77, 0.31], "O53": [4.87, 2.58, 10.4], "O54": [3.76, 8.13, 8.08], "O58": [8.7, 8.32, 7.07], "O59": [0.34, 10.95, 9.58], "O60": [2.91, 5.89, 6.98], "O62": [0.18, 10.93, 0.95], "Sr67": [8.52, 7.18, 3.18], "Sr68": [1.69, 6.55, 1.11], "Sr69": [2.96, 1.12, 9.32], "Sr70": [2.29, 0.53, 1.77], "Sr71": [1.81, 6.29, 9.19], "Sr72": [10.56, 1.68, 2.98], "Sr73": [7.35, 3.48, 1.61], "Sr74": [10.17, 9.39, 5.24], "Sr76": [5.86, 6.83, 10.76], "Sr77": [9.85, 1.02, 10.8], "Sr78": [8.26, 4.1, 5.34], "Sr79": [2.02, 3.71, 6.47], "Sr80": [1.95, 7.25, 5.17], "Sr81": [4.75, 2.73, 3.97], "Sr82": [9.93, 4.07, 9.26], "Sr83": [5.71, 0.23, 0.4], "Ti85": [10.63, 6.24, 7.06], "Ti86": [0.92, 9.94, 11.16], "Ti87": [4.27, 9.25, 6.8], "Ti88": [4.54, 6.41, 7.57], "Ti89": [-0.64, 4.88, 4.12], "Ti91": [4.98, 6.05, 2.12], "Ti94": [4.07, 3.41, 11.75], "Ti99": [1.1, 3.38, 11.41], "Ti101": [10.21, 5.12, 1.07], "Ti104": [5.56, 6.0, 4.9], "N106": [11.53, 5.21, 11.18]}}, {"charge": "−3", "unpaired_electrons": 0, "lowest_of_the_charges_tried_at_fermi_levels": "above 3.22 eV", "formation_energy_in_hse06_ev": 12.31, "formation_energy_in_r2scan_ev": 9.66, "correction_included_in_hse06_ev": 0.66, "bonds_of_the_added_N": "Ti at 1.81, Ti at 1.97, Sr at 2.58, Sr at 2.67, Sr at 2.95 Å", "other_minima": [{"uncorrected_energy_over_this_in_hse06_ev": 0.12, "unpaired_electrons": 0}], "unpaired_electrons_tried_in_either_method": [0, 2], "starts": {"HSE06": 2, "r²SCAN": 17}, "largest_force_ev_per_angstrom": 0.012, "relaxed_positions_of_atoms_that_moved_over_0.15_angstrom": {"O1": [8.23, 8.03, 10.09], "O3": [7.32, 2.31, 3.77], "O5": [7.61, 5.36, 9.77], "O7": [10.69, 9.0, 10.99], "O8": [5.88, 4.8, 3.5], "O9": [5.35, 4.99, 6.39], "O10": [11.7, 5.22, 2.33], "O11": [4.17, 10.08, 1.67], "O12": [8.78, 5.28, 7.34], "O14": [4.58, 5.63, 9.14], "O15": [10.14, 6.71, 8.81], "O16": [1.41, 1.58, 7.41], "O17": [5.14, 7.64, 5.89], "O18": [3.95, 7.23, 0.93], "O19": [5.39, 4.8, 0.71], "O20": [0.24, 8.21, 3.77], "O21": [6.53, 7.23, 8.05], "O22": [9.35, 6.69, 0.88], "O23": [11.67, 7.72, 6.83], "O25": [8.89, 10.97, 9.01], "O26": [3.22, 9.39, 5.3], "O27": [11.76, 4.97, 7.53], "O29": [4.14, 6.68, 3.74], "O30": [1.29, 4.87, 4.53], "O31": [0.8, 2.76, 1.73], "O33": [10.66, 3.31, 4.68], "O35": [5.02, 2.24, 1.57], "O36": [9.24, 4.76, 2.95], "O39": [2.55, 10.76, 11.13], "O41": [7.28, 6.46, 5.16], "O42": [8.64, 0.98, 1.28], "O44": [10.15, 6.17, 5.13], "O45": [2.62, 2.25, 11.62], "O46": [1.86, 8.35, 10.68], "O49": [2.71, 4.47, -0.56], "O50": [7.93, 9.75, 0.5], "O51": [9.52, 3.51, 0.43], "O53": [4.85, 2.56, 10.36], "O54": [3.76, 8.15, 8.06], "O58": [8.7, 8.32, 7.06], "O59": [0.31, 10.95, 9.58], "O60": [2.91, 5.88, 7.01], "O61": [4.98, 9.34, 10.75], "O62": [0.13, 10.95, 0.92], "Sr64": [5.19, 9.15, 3.58], "Sr68": [1.65, 6.56, 1.11], "Sr70": [2.23, 0.55, 1.77], "Sr71": [1.79, 6.3, 9.21], "Sr72": [10.43, 1.76, 2.86], "Sr73": [7.36, 3.51, 1.6], "Sr74": [10.15, 9.36, 5.23], "Sr75": [10.49, 9.08, 8.57], "Sr77": [9.9, 1.18, 10.8], "Sr78": [8.26, 4.05, 5.35], "Sr79": [2.02, 3.71, 6.46], "Sr80": [1.95, 7.23, 5.18], "Sr82": [9.99, 4.1, 9.28], "Sr83": [5.73, 0.23, 0.42], "Ti85": [10.64, 6.24, 7.05], "Ti86": [0.88, 9.95, 11.16], "Ti87": [4.27, 9.28, 6.77], "Ti88": [4.54, 6.43, 7.58], "Ti89": [-0.69, 4.84, 4.11], "Ti94": [4.08, 3.41, 11.73], "Ti95": [9.2, 8.37, 0.12], "Ti99": [1.12, 3.53, 11.36], "Ti101": [10.34, 5.03, 0.93], "Ti104": [5.55, 5.98, 4.91], "N106": [11.53, 5.23, 11.15]}}]}